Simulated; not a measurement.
{"formula": "Cs2RbVCl6", "space_group": "Fm-3m", "property": "band gap", "method": {"name": "HSE06, without phonons or spin–orbit coupling", "program": "dft", "known_error": "In our tests on 44 magnetic insulators of 3d metals, HSE06 missed the measured gap, mostly an edge of absorption, by 0.7 eV on average, and was usually too wide."}, "notes": ["The least direct gap is taken within one spin.", "Excitations within a partly filled d shell can absorb light far below this gap.", "The remaining notes are on the crystal's structure and ground state.", "r²SCAN+U+rVV10 can choose the wrong magnetic order, or give one to a crystal that really has none."], "caution": "The crystal's structure or ground state is in some doubt; see the notes after the results.", "values": {"band_gap_eV": 3.06, "gap_type": "indirect", "valence_top_at": "X", "conduction_bottom_at": "Γ", "least_direct_gap_eV": 3.16, "least_direct_gap_at": "X", "sizes_of_the_largest_moments_within_atomic_spheres_μB": {"V": 1.75}}, "structure": {"cell": {"a": 10.834}, "sites": [["Cs", "8c", 0.25, 0.25, 0.25], ["Rb", "4a", 0, 0, 0], ["V", "4b", 0.5, 0.5, 0.5], ["Cl", "24e", 0.28, 0, 0]], "relaxed_in": "r²SCAN+U+rVV10 (U = 1 eV on V)", "starting_structure": "a calculated one from the Alexandria database"}, "ground_state": {"method": "r²SCAN+U+rVV10", "program": "dft", "energy_above_hull_meV_per_atom": 15, "band_gap_eV": 1.6, "magnetic_order": "ferromagnetic", "kind_of_order_is_decided_in_this_method": false}, "notes_on_the_results": {"notes": ["Both edges belong to the majority spin.", "The remaining notes are on the crystal's structure and ground state.", "The magnetic order is undecided, since the lowest states are too close to rank with confidence. The spins lie 7.7 Å or more apart and hardly couple, so they would be paramagnetic at all but the lowest temperatures.", "The gap depends on the order: in r²SCAN+U+rVV10 and on the same k-points, another state, with opposed spins and no net moment, has a gap that is 0.07 eV wider."]}, "run_times": {"this_property": ["HSE06 single point with band energies (10 atoms, 3×3×3 k-mesh, bands at 3 k-points, spin-polarised): 16 s on 16 vCPUs (AMD EPYC)."]}}